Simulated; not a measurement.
{"formula": "VMoP2", "space_group": "P-3m1", "property": "plasma frequency and Fermi velocity", "method": {"name": "r²SCAN", "program": "The DFT code and BoltzTraP2 26.3.1", "known_error": "In our tests on 28 metals, its plasma frequencies missed the measured ones by 13% in the median and were mostly too high, most of all in the magnets Fe and FeSn, at 1.7 and 2.6 times the measured."}, "notes": ["BoltzTraP2 interpolated the bands from 415 irreducible k-points. The sums over the Fermi surface are at 300 K, without spin–orbit coupling. The plasma frequency is Drude's, unscreened. All electrons are taken to have one mean free path λ, which isn't calculated. Correlations that make electrons heavier are left out."], "values": {"plasma_frequency_eV": 4.06, "rms_fermi_velocity_1e5_m_per_s": 4.4, "resistivity_times_mean_free_path_1e-16_ohm_m2": 14.7, "lowest_plasma_frequency_eV": 3.64, "highest_plasma_frequency_eV": 4.79, "resistivity_times_mean_free_path_along_best_axis_1e-16_ohm_m2": 10.6, "resistivity_times_mean_free_path_along_worst_axis_1e-16_ohm_m2": 18.3}, "structure": {"cell": {"a": 3.175, "c": 6.326}, "sites": [["V", "1a", 0, 0, 0], ["Mo", "1b", 0, 0, 0.5], ["P", "2d", "1/3", "2/3", 0.2409]], "relaxed_in": "r²SCAN", "starting_structure": "a calculated one from the Alexandria database"}, "ground_state": {"method": "r²SCAN", "program": "dft", "energy_above_hull_meV_per_atom": 25, "magnetic_order": "none"}, "notes_on_the_results": {"notes": ["The plasma frequency is 3.64 eV in the ab plane and 4.79 along c, with a root mean square of 4.06. On their own k-mesh, these sums have 0.45 states per eV and atom at the Fermi level.", "The resistivity times λ is 18.3 × 10⁻¹⁶ Ω m² in the ab plane and 10.6 along c, with a harmonic mean of 14.7.", "The remaining notes are on the crystal's structure and ground state.", "The crystal lies 25 meV per atom above another structure of this formula, one from our own calculations in space group P6_3/mmc."]}, "run_times": {"this_property": ["r²SCAN single point with band energies, 3 runs (4 atoms, 972 k-points): from 10 s (bands at 192 k-points) to 13 s (bands at 320 k-points) on 4 vCPUs (AMD EPYC), summing to 34 s.", "BoltzTraP2, band interpolation and Boltzmann transport, 2 runs (4 atoms, 5 bands): 10 s (192 irreducible k-points) and 10 s (415 irreducible k-points) on 4 vCPUs (AMD EPYC).", "Together these used 3.6 vCPU-minutes."]}}